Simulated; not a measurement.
{"formula": "Ba6Nb2O11", "space_group": "P1", "property": "large polarons", "method": {"name": "r²SCAN, by Fröhlich's model and Feynman's solution of it, from the band masses, the Born charges and the vibrations at Γ", "program": "dft", "known_error": "In our tests on six simple semiconductors and halides, the electrons' coupling lay within 20% of the value that follows from measurements in five (listed by Devreese, arXiv:cond-mat/0004497) and was half of it in CuCl (whose measured phonon we took from memory), and holes, edges of d or f bands and compounds of Pb, Bi or Po weren't tested."}, "notes": ["Masses are in electron masses, at the polar phonons' energy from each band edge, and α is the Fröhlich coupling. The model leaves out short-range forces, which can trap a carrier whatever its α.", "Here k is in the reciprocal vectors of the cell that is given.", "The remaining notes are on the crystal's structure and ground state.", "In a wide-gap oxide of Ti, V, Nb, Ta, Mo or W, the gap in r²SCAN is typically 0 to 15% below the measured edge of absorption, by our tests."], "structure": {"cell": {"a": 6.188, "b": 6.196, "c": 20.402, "alpha": 91.09, "beta": 97.44, "gamma": 119.54}, "sites": [["Ba", "1a", 0, 0, 0], ["Ba", "1a", 0.0391, 0.4949, 0.6838], ["Ba", "1a", 0.1097, 0.0774, 0.1837], ["Ba", "1a", 0.1797, 0.0384, 0.3732], ["Ba", "1a", 0.2681, 0.6294, 0.8735], ["Ba", "1a", 0.3885, 0.1807, 0.7159], ["Ba", "1a", 0.4752, 0.7615, 0.2161], ["Ba", "1a", 0.5282, 0.7223, 0.4058], ["Ba", "1a", 0.6174, 0.2939, 0.9053], ["Ba", "1a", 0.659, 0.8078, 0.5894], ["Ba", "1a", 0.7249, 0.3666, 0.0888], ["Ba", "1a", 0.9385, 0.4379, 0.5006], ["Nb", "1a", 0.2952, 0.1173, 0.5447], ["Nb", "1a", 0.3641, 0.6821, 0.0447], ["Nb", "1a", 0.7561, 0.3992, 0.2947], ["Nb", "1a", 0.8281, 0.8347, 0.7946], ["O", "1a", 0.0058, 0.5313, 0.3712], ["O", "1a", 0.0275, 0.4567, 0.9885], ["O", "1a", 0.1259, 0.8378, 0.6024], ["O", "1a", 0.1973, 0.9927, 0.8256], ["O", "1a", 0.1991, 0.7991, 0.1048], ["O", "1a", 0.2346, 0.3456, 0.6014], ["O", "1a", 0.3136, 0.4092, 0.1038], ["O", "1a", 0.3648, 0.8955, 0.4895], ["O", "1a", 0.4165, 0.9578, 0.9868], ["O", "1a", 0.4411, 0.4004, 0.2946], ["O", "1a", 0.4591, 0.6219, 0.7634], ["O", "1a", 0.4641, 0.387, 0.4854], ["O", "1a", 0.5226, 0.5571, 0.985], ["O", "1a", 0.5734, 0.0609, 0.3259], ["O", "1a", 0.6245, 0.2343, 0.6042], ["O", "1a", 0.7032, 0.9018, 0.0988], ["O", "1a", 0.7678, 0.9583, 0.8715], ["O", "1a", 0.8066, 0.2653, 0.2181], ["O", "1a", 0.8288, 0.5202, 0.7948], ["O", "1a", 0.8851, 0.738, 0.2636], ["O", "1a", 0.8872, 0.01, 0.7181], ["O", "1a", 0.9589, -0.0014, 0.4858]], "relaxed_in": "r²SCAN", "starting_structure": "a guess, made by putting other elements into another crystal's structure, and relaxing or resizing it with learned potentials"}, "values": {"electron_frohlich_coupling": 5.61, "electron_polaron_binding_meV": null, "electron_polaron_mass_m_e": null, "hole_frohlich_coupling": null, "hole_polaron_binding_meV": null, "hole_polaron_mass_m_e": null, "mean_longitudinal_polar_phonon_meV": 55}, "ground_state": {"method": "r²SCAN", "program": "dft", "energy_above_hull_meV_per_atom": 0, "magnetic_order": "none"}, "notes_on_the_results": {"notes": ["ε∞ is 4.04 and ε₀ is 22.4, and 1/ε∞ − 1/ε₀, as a mean over directions, is 0.203. The longitudinal polar modes that screen most lie between 25 and 86 meV. One mean stands for them only roughly.", "Electrons, at the zone-boundary point k = (−0.5, 0.5, 0.5): the conductivity mass is 1.9, and α uses ⟨√m⟩² = 2.9, over 2 bands. Summed over the polar modes, α is 5.61, and with a mean phonon of 55 meV the length √(ħ/2mω) is 4.8 Å. The polaron is bound by 343 meV, and its mass is 40. With the band's anisotropy, the coupling is taken to add to the polaron's mass as α = 7.47 would in a round band. The bands' mixing, which is left out, would make the polaron heavier. By direction and band, the masses run from about 0.85 to 34 or more, so one mass stands for them only roughly. The polaron's binding and mass count as no value, since so strongly coupled a carrier may well trap itself and hop, which a large polaron's model doesn't describe. Another valley at the zone-boundary point k = (0, 0.5, −0.5), 0.10 eV further from the gap, is left out.", "Holes, at the zone-boundary point k = (0, 0.5, −0.5): their bands are flat in some direction, so they have no mass, and the model doesn't apply."]}, "run_times": {"this_property": ["r²SCAN DFPT Γ-point phonons, permittivity and Born charges with their ground state (38 atoms, 16 k-points, further k-points of its own for the field's response): 5.3 min on 16 vCPUs (Intel Xeon).", "r²SCAN single point with band energies, 8 runs (38 atoms, 16 k-points): from 12 s (bands at 9 k-points) to 4.6 min (bands at 189 k-points) on 16 vCPUs, summing to 18 min.", "Together these used 6.2 vCPU-hours."]}}